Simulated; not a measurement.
{"formula": "K4YPu3O12", "space_group": "I4/mmm", "property": "band gap", "method": {"name": "HSE06, without phonons or spin–orbit coupling", "program": "dft", "known_error": "We have no test on such magnets, and in our tests on four magnetic dioxides of actinides HSE06 missed the measured gap by 0.3 eV on average."}, "notes": ["Whether the gap is direct is left open, since the calculated cell is nearly 4 copies of a smaller one, whose bands it folds together.", "HSE06 with spin–orbit coupling isn't set up here for magnets.", "Spin–orbit coupling, which is left out, splits a partly filled f shell, and may change this gap markedly.", "The remaining notes are on the crystal's structure and ground state.", "A partly filled 5f shell has several states in r²SCAN, and a calculation can end in one that is up to 0.1 eV per atom above the lowest, with another gap and another ranking of the magnetic orders. An order of the 5f electrons can distort a crystal far more here than it really does: in our tests it strained a cubic one by 3.5%.", "r²SCAN puts the filled 5f levels of plutonium too high and the empty ones too low, so the real gap may be much wider than r²SCAN's, as it was by 1.5 to 2 eV in our tests of three dioxides.", "The ground state's two gaps alone don't show whether spin–orbit coupling has inverted the bands.", "r²SCAN can choose the wrong magnetic order, or give one to a crystal that really has none."], "caution": "The crystal's structure or ground state is in some doubt; see the notes after the results.", "values": {"band_gap_eV": 2.06, "gap_type": null, "least_direct_gap_eV": null, "band_gap_with_spin_orbit_eV": null}, "structure": {"cell": {"a": 8.52, "c": 8.523}, "sites": [["K", "8f", 0.25, 0.25, 0.25], ["Y", "2a", 0, 0, 0], ["Pu", "2b", 0, 0, 0.5], ["Pu", "4c", 0, 0.5, 0], ["O", "4d", 0, 0.5, 0.25], ["O", "4e", 0, 0, 0.2639], ["O", "8i", 0.2661, 0, 0], ["O", "8j", 0.2655, 0.5, 0]], "relaxed_in": "r²SCAN", "starting_structure": "a calculated one from the Alexandria database"}, "ground_state": {"method": "r²SCAN", "program": "dft", "energy_above_hull_meV_per_atom": 28, "band_gap_eV": 0.56, "band_gap_with_spin_orbit_eV": 0.16, "magnetic_order": "ferrimagnetic", "kind_of_order_is_decided_in_this_method": false}, "notes_on_the_results": {"notes": ["The remaining notes are on the crystal's structure and ground state.", "The crystal's relaxation began in space group Im-3m with 20 atoms in the primitive cell, and didn't keep that symmetry.", "The ground state's moments on plutonium are the spins alone, without the orbital moments that spin–orbit coupling brings. The real moments on plutonium, and their order, may be quite different, or they may vanish.", "The magnetic order is undecided, since the lowest states are too close to rank with confidence."]}, "run_times": {"this_property": ["HSE06 single point with band energies, 2 runs (20 atoms, 3×3×3 k-mesh, bands at 4 k-points, spin-polarised): 92 s to 4.2 min each on 16 vCPUs.", "PBEsol+U single point, 2 runs (20 atoms, 2×2×2 k-mesh, spin-polarised): 15 to 18 s each on 4 vCPUs (Intel Xeon).", "PBEsol+U search for the lowest filling of the orbitals (20 atoms, 2×2×2 k-mesh, spin-polarised, light settings): 1.8 min on 4 vCPUs (Intel Xeon).", "Together these used 1.7 vCPU-hours."]}}